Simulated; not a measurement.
{"formula": "Fe14CoSi", "space_group": "Cmmm", "property": "magnetocrystalline anisotropy and orbital moments", "method": {"name": "r²SCAN with spin–orbit coupling, in the projected form, by second variation, summed by tetrahedra, without the spins' canting", "program": "dft", "known_error": "On 20 ferromagnetic metals in our tests, given their measured structures and orders, it had the measured easy direction for 16 and the anisotropy constant within a factor of two for 10, but another order can reverse its sign. r²SCAN has no unique form for spins that can tilt. On 60 random magnets with small cells, in the DFT code but with smearing, older PAW data and coarser k-meshes, the spin–orbit part in its multicollinear form, which we trust less, differed from the projected form's by a median of 21%, and had the other sign for 6."}, "notes": ["The anisotropy field is 2K/M, the magnetic hardness is √(K/μ₀M²), and the bound on the energy product is for a coercivity as large as that field.", "The anisotropy is for 0 K, and includes the dipolar energy. We haven't tested the orbital moments against measurements.", "An element's sites are numbered as they come in the structure.", "The remaining notes are on the crystal's structure and ground state.", "r²SCAN puts the magnetic metals Cr, Fe and Co too low in energy beside many of their compounds, so one that has been made can seem unstable, most of all where that element is among its competing phases.", "r²SCAN can give a metal moments that are too large, or that the real one lacks, and can choose the wrong order."], "values": {"anisotropy_constant_MJ_per_m3": 0.29, "anisotropy_energy_meV_per_magnetic_atom": 0.022, "easy_axis": "c", "hard_axis": "b", "direction_is_clear_of_the_k_point_error": true, "anisotropy_field_T": 0.3, "magnetic_hardness_parameter": 0.25, "bound_on_the_energy_product_kJ_per_m3": 500, "spin_magnetisation_T": 2.4, "orbital_moments_μB": {"spins along c": {"Fe1": 0.049, "Fe2": 0.047, "Fe3": 0.049, "Fe4": 0.049, "Fe5": 0.049, "Fe6": 0.051, "Co": 0.07, "Si": -0.002}, "spins along a": {"Fe1": 0.05, "Fe2": 0.049, "Fe3": 0.048, "Fe4": 0.053, "Fe5": 0.047, "Fe6": 0.05, "Co": 0.07, "Si": -0.002}}}, "structure": {"cell": {"a": 5.749, "b": 8.035, "c": 8.026}, "sites": [["Fe", "2a", 0, 0, 0], ["Fe", "2b", 0.5, 0, 0], ["Fe", "4e", 0.25, 0.25, 0], ["Fe", "4f", 0.25, 0.25, 0.5], ["Fe", "8n", 0, 0.246, 0.2527], ["Fe", "8o", 0.2543, 0, 0.2509], ["Co", "2c", 0.5, 0, 0.5], ["Si", "2d", 0, 0, 0.5]], "relaxed_in": "r²SCAN", "starting_structure": "a calculated one from the Alexandria database"}, "ground_state": {"method": "r²SCAN", "program": "dft", "energy_above_hull_meV_per_atom": 14, "magnetic_order": "ferromagnetic"}, "notes_on_the_results": {"notes": ["Spin–orbit coupling is added to the collinear state by second variation. In r²SCAN the spin moments within atomic spheres are Fe1 2.80, Fe2 2.68, Fe3 2.78, Fe4 2.70, Fe5 2.74, Fe6 2.73, Co 1.99, Si −0.12 μB. The magnetic atoms are taken to be those of Fe1, Fe2, Fe3, Fe4, Fe5, Fe6 and Co.", "The easiest direction is c. Spins along a cost 0.0220 meV per magnetic atom more, and along b, the hardest, 0.0253. The barrier between the first two is K = 0.286 MJ/m³, to within about 0.032 from the k-points and how they are summed.", "In meV per magnetic atom, the energy along a less that along c is made of +0.0192 from spin–orbit coupling in second variation with smearing, +0.0050 from removing the smearing and −0.0021 from the dipolar fields between the atoms (without a sample's shape). Half the change in each element's spin–orbit energy is Fe +0.0295, Co −0.0107, Si +0.0001. That splits what two elements cause together equally between them, and would add up to the first part if second order were exact.", "Orbital moments are means over a site's atoms, projected on orthogonalised (Löwdin) atomic orbitals, in second variation, and positive where parallel to the atom's spin.", "The dipolar part is summed over the spin density of the run without spin–orbit coupling. It leaves out each atom's field on itself, taking an atom to be all the points that lie nearest to it. With touching spheres as the atoms, it would be −0.0020 meV per magnetic atom, in place of −0.0021.", "In its projected form, r²SCAN sees the spin density only along the direction that is being tested, so a tilt of the spins away from that direction has no exchange field. Symmetry lets the spins cant when they lie along some of these directions. The projected form leaves out the energy of that canting, which can exceed the whole anisotropy, and reverse its sign.", "The finest k-mesh has 2,048 points. The directions' energies are summed on it by tetrahedra, which have no smearing but converge more slowly with the k-mesh. The density, the spin and orbital moments and the elements' shares have a Gaussian smearing of 0.1 eV. The PAW data and the cutoff, of 561 eV, are the defaults of the DFT code."]}, "run_times": {"this_property": ["r²SCAN single point (16 atoms, 256 k-points, spin-polarised): 48 s on 8 vCPUs (Intel Xeon).", "NumPy and SciPy, dipolar sum over the spin density: 7 s on 8 vCPUs (Intel Xeon).", "r²SCAN single point with force-theorem magnetic anisotropy, continued from the converged state (16 atoms, 256 k-points, 2,048-point k-mesh for the non-self-consistent bands, spin-polarised): 6.7 min on 8 vCPUs (Intel Xeon).", "Together these used 61 vCPU-minutes."]}}